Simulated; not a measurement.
{"formula": "MnB", "space_group": "Pnma", "property": "relaxed structure and ground state", "method": {"name": "AM05", "program": "VASP 6.6.1", "in_general": "The crystal is relaxed with density functional theory in VASP, a plane-wave PAW code, using AM05, a GGA functional, with spin. DFT starts from a learned potential's guess (PET-MAD or PET-OMat) where that lies near the starting structure, and from the starting structure too where the guess goes far. A few collinear magnetic orders are tried wherever a moment survives, and the relaxation keeps the starting symmetry unless such an order lowers it. All this is at 0 K, for perfectly ordered crystals, without zero-point energy, spin–orbit coupling, a Hubbard U or long-range dispersion forces. VASP gives the energies, forces and stresses, and our own optimiser moves the atoms and the cell, with the stress corrected for the finite cutoff."}, "structure": {"cell": {"a": 5.344, "b": 2.957, "c": 4.065}, "sites": [["Mn", "4c", 0.1761, 0.25, 0.1237], ["B", "4c", 0.0344, 0.25, 0.6172]], "relaxed_in": "AM05", "starting_structure": "a measured one from the Crystallography Open Database", "before_relaxation": {"space_group": "Pnma", "cell": {"a": 5.563, "b": 2.977, "c": 4.147}, "sites": [["Mn", "4c", 0.1759, 0.25, 0.1208], ["B", "4c", 0.0341, 0.25, 0.6128]]}}, "values": {"volume_Å3_per_atom": 8.03, "density_g_per_cm3": 6.8, "formation_energy_eV_per_atom": -0.568, "band_gap_eV": 0.0, "magnetic_order": "ferromagnetic", "net_spin_moment_μB_per_formula_unit": 1.73, "largest_atomic_spin_moment_μB": 1.67}, "measured": ["Measured at 300 K: a = 5.563 Å, b = 2.977 Å and c = 4.147 Å (Bocarsly et al., Chemistry of Materials, 2019; COD 4003013). The relaxed volume is 6.5% smaller. In the measured cell, the relaxed fractional coordinates put every atom within 0.02 Å of its measured place."], "notes_on_the_results": {"notes": ["Relaxed MnB: space group Pnma, 8 atoms in the primitive cell, 8.03 Å³ per atom, 6.80 g/cm³", "Neighbours: Mn has 7 B (5 at 2.14, 1 at 2.15 and 1 at 2.19 Å) and 10 Mn at 2.60 to 2.96 Å. B has 2 B at 1.80 Å (111° apart) and 7 Mn (5 at 2.14, 1 at 2.15 and 1 at 2.19 Å).", "Formation energy: −0.568 eV per atom, from fcc Mn (space group Fm-3m, not its usual form) and α-rhombohedral B (space group R-3m).", "Magnetism: ferromagnetic, with a net moment of 1.73 μB per formula unit (μ₀M = 1.255 T). The moments within atomic spheres, whose radii are about 0.4 of each atom's shortest bond and so grow with it, are Mn 1.67, B −0.05 μB.", "This is the lowest state found from 19 collinear starts. On the structure relaxed from parallel spins, rougher runs with fewer k-points give the states these energies in meV per Mn, by the share of Mn–Mn pairs that are opposed: parallel, 0; none at 2.60 Å, half at 2.63 Å and half at 2.86 Å, +54; 1/4 at 2.60 Å, half at 2.63 Å and 1/4 at 2.86 Å (1.1 to 1.6 μB on Mn), +68; half at 2.60 Å, half at 2.63 Å and none at 2.86 Å (1.2 μB on Mn), +93; all at 2.60 Å, none at 2.63 Å and all at 2.86 Å (1.0 μB on Mn), +124. With each relaxed and with the full k-points, the best other state lies 48 meV per Mn higher. The list leaves out further states, from +111 up.", "Band gap (AM05): none, so it is a metal. The density of states at the Fermi level, averaged over about 0.1 eV, is 0.62 per eV per atom. Its spin polarisation is 35%, in favour of the majority spin."]}, "run_times": {"this_calculation": ["VASP, AM05 single point, 16 runs (8 atoms): from 15 s (72 k-points, spin-polarised, light settings) to 71 s (700 k-points, spin-polarised) on 16 vCPUs, summing to 12 min.", "VASP, AM05 single point, 13 runs (spin-polarised): from 77 s (16 atoms, 180 k-points, light settings) to 12 min (32 atoms, 192 k-points) on 32 vCPUs, summing to 43 min.", "The learned potential PET-OMat, finite-difference Hessian to precondition DFT's relaxation, 6 runs: from 8 s (8 atoms) to 13 s (32 atoms) on 4 vCPUs, summing to 63 s.", "VASP, AM05 relaxation (8 atoms, 280 k-points, spin-polarised, 4 steps): 3.0 min on 16 vCPUs (Intel Xeon).", "VASP, AM05 relaxation, 5 runs (spin-polarised): from 6.3 min (16 atoms, 150 k-points, 4 steps) to 27 min (32 atoms, 84 k-points, 4 steps) on 32 vCPUs (AMD EPYC), summing to 59 min.", "VASP, AM05 single point with band energies (8 atoms, 700 k-points, bands at 310 k-points, spin-polarised): 3.0 min on 16 vCPUs (AMD EPYC).", "Together these used 60 vCPU-hours."]}}